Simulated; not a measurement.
{"material": "Hg₀.₃₁₂₅Mg₀.₆₈₇₅S₀.₆₂₅Te₀.₃₇₅/Al₀.₃₇₅Ga₀.₆₂₅Sb on GaSb(110)", "family": "junctions between semiconductors of different families", "design": {"substrate": "GaSb", "face": "110", "first": "Hg0.3125Mg0.6875S0.625Te0.375", "second": "Al0.375Ga0.625Sb"}, "junction": "Hg₀.₃₁₂₅Mg₀.₆₈₇₅S₀.₆₂₅Te₀.₃₇₅/Al₀.₃₇₅Ga₀.₆₂₅Sb on GaSb(110)", "substrate": "GaSb", "face": "110", "method": "VASP. Each layer is strained to the substrate's lattice and relaxed in r²SCAN+rVV10. Its band edges are HSE06's, plus the shift that spin–orbit coupling gives the valence edge in r²SCAN. A superlattice of the two, relaxed in r²SCAN, lines them up. An alloy's conduction edge is the centre of its lowest unfolded valley. Its valence edge comes from the centre of its cell's three top levels, split again by the standard three-band formula, with its parents' calculated splitting under this strain and the cell's own strength of spin–orbit coupling.", "check_against_measurements": {"summary": "Against 14 measured junctions between families, the barrier for holes missed by 0.38 eV on average and by up to 0.75. Ten have germanium or its tin alloy as one side, six of them from one laboratory, and all ten steps came out too large in size. Only two join a III–V to a II–VI, and both came out about 0.2 eV too small. The other two, with silicon and copper chloride, came out 0.6 eV too small, and silicon-rich layers were left out of these rules after that was seen. Ten were measured on (001), where the offset depends on the interface's make-up, and all were calculated on (110). Barriers for electrons missed by 0.34 on average, their changes were no better than predicting none, and the gaps weren't scored.", "properties": {"barrier for holes": {"bar": "missed, with values 0.38 eV off on average against a bar of 0.34, though its error in a change is 0.17 where predicting no change has 0.49", "least_change_taken_as_resolved": "0.65 eV"}}, "failed": {"barrier for electrons": "an error in a change of 0.34 eV, against a bar of 0.17 and 0.33 for predicting no change"}}, "limits": "The atoms are at rest and the interfaces abrupt. Each layer is taken as coherent and uniform, whether or not it could be grown so. This method's gaps are mostly too small, by up to about 0.3 eV in cubic III–V compounds, 0.5 in cubic II–VI ones and 0.9 in ZnO, so it can close a narrow gap that is really open. Real interfaces between families mix and dope each other, which is left out. Against the centre of the top levels in cells of 256 atoms, in r²SCAN without spin–orbit coupling, an alloy's valence edge was mostly within 0.04 eV, but up to 0.12 too low in alloys of very unlike anions, whose highest, partly localised level lay up to 0.18 above it. The small cell also mixes the valleys, so the conduction edge can lie 0.3 eV above the cell's lowest level, and is then uncertain by about 0.1.", "definition": "A barrier is the step in energy that a carrier meets in passing from the first layer into the second, as the mean of the superlattice's two interfaces. For electrons it is the second layer's conduction edge less the first's, and for holes the first layer's valence edge less the second's.", "barriers_eV": {"HSE06": {"electrons": 0.806, "holes": -1.153}, "HSE06 with spin–orbit coupling": {"electrons": 0.806, "holes": -1.269}}, "alignment_as_calculated": "of type II, with electrons in the first layer and holes in the second, whose edges lie 0.24 eV apart (within the method's error of touching)", "first_layer": {"material": "Hg0.3125Mg0.6875S0.625Te0.375", "cell": "one special quasirandom structure of 32 atoms", "unstrained_a_by_Vegards_law_A": 6.01, "mean_strain_in_plane_percent": 1.65, "strain_along_growth_axis_percent": -1.66, "mean_tensile_stress_in_plane_GPa": 1.5, "mean_bond_lengths_A": {"Hg–S": 2.612, "Hg–Te": 2.806, "Mg–S": 2.497, "Mg–Te": 2.767}, "band_gap_eV": {"HSE06": 1.605, "HSE06 with spin–orbit coupling": 1.511}, "HSE06_valleys_above_conduction_edge_eV": {"Γ": [0.0], "L": [1.67, 1.27, 1.67, 1.22], "X": [1.62, 1.62, 1.64], "Δ": [1.73, 1.73, 1.7]}, "splitting_of_top_two_valence_bands_from_its_parents_under_this_strain_eV": 0.101, "small_cells_own_highest_level_above_the_valence_edge_eV": 0.039, "structure_before_relaxing": {"cell_A": [[8.639, 0.0, 0.0], [0.0, 12.218, 0.0], [0.0, 0.0, 8.417]], "symbols": ["Hg", "S", "Hg", "Te", "Mg", "S", "Hg", "S", "Mg", "S", "Mg", "Te", "Hg", "S", "Mg", "Te", "Mg", "Te", "Mg", "S", "Mg", "Te", "Hg", "S", "Mg", "S", "Mg", "Te", "Mg", "S", "Mg", "S"], "positions_A": [[0.0, 0.0, 1.052], [0.0, 1.527, 3.156], [2.16, 3.054, 3.156], [2.16, 4.582, 1.052], [0.0, 0.0, 5.26], [0.0, 1.527, 7.364], [2.16, 3.054, 7.364], [2.16, 4.582, 5.26], [0.0, 6.109, 1.052], [0.0, 7.636, 3.156], [2.16, 9.164, 3.156], [2.16, 10.691, 1.052], [0.0, 6.109, 5.26], [0.0, 7.636, 7.364], [2.16, 9.164, 7.364], [2.16, 10.691, 5.26], [4.32, 0.0, 1.052], [4.32, 1.527, 3.156], [6.48, 3.054, 3.156], [6.48, 4.582, 1.052], [4.32, 0.0, 5.26], [4.32, 1.527, 7.364], [6.48, 3.054, 7.364], [6.48, 4.582, 5.26], [4.32, 6.109, 1.052], [4.32, 7.636, 3.156], [6.48, 9.164, 3.156], [6.48, 10.691, 1.052], [4.32, 6.109, 5.26], [4.32, 7.636, 7.364], [6.48, 9.164, 7.364], [6.48, 10.691, 5.26]]}, "structure_after_relaxing": {"cell_A": [[8.639, 0.0, 0.0], [0.0, 12.218, 0.0], [0.0, 0.0, 8.358]], "symbols": ["Hg", "S", "Hg", "Te", "Mg", "S", "Hg", "S", "Mg", "S", "Mg", "Te", "Hg", "S", "Mg", "Te", "Mg", "Te", "Mg", "S", "Mg", "Te", "Hg", "S", "Mg", "S", "Mg", "Te", "Mg", "S", "Mg", "S"], "positions_A": [[-0.015, 0.137, 1.056], [-0.107, 1.64, 3.243], [2.089, 3.018, 3.24], [2.121, 4.829, 1.071], [-0.198, 0.084, 5.212], [-0.097, 1.591, 7.219], [1.974, 3.121, 7.221], [2.218, 4.778, 5.213], [-0.216, 6.323, 1.034], [-0.085, 7.649, 3.111], [2.141, 8.754, 3.154], [2.147, 10.537, 1.04], [0.042, 6.089, 5.216], [-0.084, 7.641, 7.316], [2.145, 8.752, 7.272], [2.074, 10.6, 5.214], [4.304, -0.02, 1.09], [4.505, 1.638, 3.231], [6.729, 3.342, 3.147], [6.53, 4.776, 1.113], [4.507, -0.304, 5.208], [4.314, 1.567, 7.245], [6.526, 3.25, 7.329], [6.475, 4.742, 5.171], [4.548, 6.253, 1.046], [4.38, 7.565, 3.188], [6.468, 8.977, 3.319], [6.464, 10.541, 1.035], [4.36, 6.085, 5.212], [4.387, 7.55, 7.252], [6.468, 8.975, 7.104], [6.558, 10.573, 5.215]]}}, "second_layer": {"material": "Al0.375Ga0.625Sb", "cell": "one special quasirandom structure of 32 atoms", "unstrained_a_by_Vegards_law_A": 6.13, "mean_strain_in_plane_percent": -0.34, "strain_along_growth_axis_percent": 0.25, "mean_tensile_stress_in_plane_GPa": -0.5, "mean_bond_lengths_A": {"Al–Sb": 2.659, "Ga–Sb": 2.645}, "band_gap_eV": {"HSE06": 1.258, "HSE06 with spin–orbit coupling": 1.047}, "HSE06_valleys_above_conduction_edge_eV": {"L": [0.06, 0.06, 0.0, 0.0], "Γ": [0.01], "Δ": [0.21, 0.21, 0.19], "X": [0.31, 0.31, 0.28]}, "splitting_of_top_two_valence_bands_from_its_parents_under_this_strain_eV": 0.029, "small_cells_own_highest_level_above_the_valence_edge_eV": -0.002, "structure_before_relaxing": {"cell_A": [[8.639, 0.0, 0.0], [0.0, 12.218, 0.0], [0.0, 0.0, 8.687]], "symbols": ["Al", "Sb", "Al", "Sb", "Ga", "Sb", "Al", "Sb", "Al", "Sb", "Ga", "Sb", "Al", "Sb", "Ga", "Sb", "Ga", "Sb", "Ga", "Sb", "Ga", "Sb", "Ga", "Sb", "Al", "Sb", "Ga", "Sb", "Ga", "Sb", "Ga", "Sb"], "positions_A": [[0.0, 0.0, 1.086], [0.0, 1.527, 3.258], [2.16, 3.054, 3.258], [2.16, 4.582, 1.086], [0.0, 0.0, 5.429], [0.0, 1.527, 7.601], [2.16, 3.054, 7.601], [2.16, 4.582, 5.429], [0.0, 6.109, 1.086], [0.0, 7.636, 3.258], [2.16, 9.164, 3.258], [2.16, 10.691, 1.086], [0.0, 6.109, 5.429], [0.0, 7.636, 7.601], [2.16, 9.164, 7.601], [2.16, 10.691, 5.429], [4.32, 0.0, 1.086], [4.32, 1.527, 3.258], [6.48, 3.054, 3.258], [6.48, 4.582, 1.086], [4.32, 0.0, 5.429], [4.32, 1.527, 7.601], [6.48, 3.054, 7.601], [6.48, 4.582, 5.429], [4.32, 6.109, 1.086], [4.32, 7.636, 3.258], [6.48, 9.164, 3.258], [6.48, 10.691, 1.086], [4.32, 6.109, 5.429], [4.32, 7.636, 7.601], [6.48, 9.164, 7.601], [6.48, 10.691, 5.429]]}, "structure_after_relaxing": {"cell_A": [[8.639, 0.0, 0.0], [0.0, 12.218, 0.0], [0.0, 0.0, 8.691]], "symbols": ["Al", "Sb", "Al", "Sb", "Ga", "Sb", "Al", "Sb", "Al", "Sb", "Ga", "Sb", "Al", "Sb", "Ga", "Sb", "Ga", "Sb", "Ga", "Sb", "Ga", "Sb", "Ga", "Sb", "Al", "Sb", "Ga", "Sb", "Ga", "Sb", "Ga", "Sb"], "positions_A": [[-0.007, -0.005, 1.086], [-0.009, 1.519, 3.27], [2.164, 3.051, 3.264], [2.16, 4.579, 1.086], [-0.006, -0.006, 5.433], [-0.009, 1.52, 7.594], [2.164, 3.051, 7.599], [2.171, 4.591, 5.432], [-0.004, 6.12, 1.085], [-0.002, 7.655, 3.258], [2.165, 9.175, 3.263], [2.17, 10.684, 1.086], [-0.002, 6.123, 5.43], [-0.002, 7.655, 7.603], [2.165, 9.175, 7.598], [2.161, 10.695, 5.431], [4.326, -0.008, 1.089], [4.328, 1.508, 3.262], [6.474, 3.047, 3.263], [6.479, 4.564, 1.086], [4.326, -0.007, 5.434], [4.328, 1.508, 7.606], [6.474, 3.047, 7.598], [6.47, 4.575, 5.431], [4.323, 6.117, 1.086], [4.322, 7.643, 3.27], [6.474, 9.174, 3.263], [6.469, 10.676, 1.086], [4.325, 6.12, 5.433], [4.322, 7.644, 7.594], [6.474, 9.174, 7.598], [6.479, 10.688, 5.431]]}}, "superlattice_before_relaxing": {"cell_A": [[8.639, 0.0, 0.0], [0.0, 12.218, 0.0], [0.0, 0.0, 34.098]], "symbols": ["Hg", "S", "Hg", "Te", "Mg", "S", "Hg", "S", "Mg", "S", "Mg", "Te", "Hg", "S", "Mg", "Te", "Mg", "Te", "Mg", "S", "Mg", "Te", "Hg", "S", "Mg", "S", "Mg", "Te", "Mg", "S", "Mg", "S", "Hg", "S", "Hg", "Te", "Mg", "S", "Hg", "S", "Mg", "S", "Mg", "Te", "Hg", "S", "Mg", "Te", "Mg", "Te", "Mg", "S", "Mg", "Te", "Hg", "S", "Mg", "S", "Mg", "Te", "Mg", "S", "Mg", "S", "Al", "Sb", "Al", "Sb", "Ga", "Sb", "Al", "Sb", "Al", "Sb", "Ga", "Sb", "Al", "Sb", "Ga", "Sb", "Ga", "Sb", "Ga", "Sb", "Ga", "Sb", "Ga", "Sb", "Al", "Sb", "Ga", "Sb", "Ga", "Sb", "Ga", "Sb", "Al", "Sb", "Al", "Sb", "Ga", "Sb", "Al", "Sb", "Al", "Sb", "Ga", "Sb", "Al", "Sb", "Ga", "Sb", "Ga", "Sb", "Ga", "Sb", "Ga", "Sb", "Ga", "Sb", "Al", "Sb", "Ga", "Sb", "Ga", "Sb", "Ga", "Sb"], "positions_A": [[8.624, 0.137, 1.056], [8.532, 1.64, 3.243], [2.089, 3.018, 3.24], [2.121, 4.829, 1.071], [8.441, 0.084, 5.212], [8.543, 1.591, 7.219], [1.974, 3.121, 7.221], [2.218, 4.778, 5.213], [8.424, 6.323, 1.034], [8.555, 7.649, 3.111], [2.141, 8.754, 3.154], [2.147, 10.537, 1.04], [0.042, 6.089, 5.216], [8.556, 7.641, 7.316], [2.145, 8.752, 7.272], [2.074, 10.6, 5.214], [4.304, 12.198, 1.09], [4.505, 1.638, 3.231], [6.729, 3.342, 3.147], [6.53, 4.776, 1.113], [4.507, 11.914, 5.208], [4.314, 1.567, 7.245], [6.526, 3.25, 7.329], [6.475, 4.742, 5.171], [4.548, 6.253, 1.046], [4.38, 7.565, 3.188], [6.468, 8.977, 3.319], [6.464, 10.541, 1.035], [4.36, 6.085, 5.212], [4.387, 7.55, 7.252], [6.468, 8.975, 7.104], [6.558, 10.573, 5.215], [8.624, 0.137, 9.414], [8.532, 1.64, 11.601], [2.089, 3.018, 11.598], [2.121, 4.829, 9.43], [8.441, 0.084, 13.57], [8.543, 1.591, 15.578], [1.974, 3.121, 15.58], [2.218, 4.778, 13.572], [8.424, 6.323, 9.392], [8.555, 7.649, 11.469], [2.141, 8.754, 11.512], [2.147, 10.537, 9.399], [0.042, 6.089, 13.574], [8.556, 7.641, 15.675], [2.145, 8.752, 15.63], [2.074, 10.6, 13.573], [4.304, 12.198, 9.448], [4.505, 1.638, 11.589], [6.729, 3.342, 11.505], [6.53, 4.776, 9.471], [4.507, 11.914, 13.566], [4.314, 1.567, 15.604], [6.526, 3.25, 15.687], [6.475, 4.742, 13.529], [4.548, 6.253, 9.405], [4.38, 7.565, 11.547], [6.468, 8.977, 11.677], [6.464, 10.541, 9.393], [4.36, 6.085, 13.571], [4.387, 7.55, 15.61], [6.468, 8.975, 15.463], [6.558, 10.573, 13.573], [8.633, 12.213, 17.803], [8.63, 1.519, 19.987], [2.164, 3.051, 19.981], [2.16, 4.579, 17.803], [8.634, 12.212, 22.15], [8.63, 1.52, 24.311], [2.164, 3.051, 24.316], [2.171, 4.591, 22.148], [8.636, 6.12, 17.802], [8.637, 7.655, 19.975], [2.165, 9.175, 19.98], [2.17, 10.684, 17.803], [8.637, 6.123, 22.147], [8.637, 7.655, 24.32], [2.165, 9.175, 24.315], [2.161, 10.695, 22.148], [4.326, 12.21, 17.806], [4.328, 1.508, 19.978], [6.474, 3.047, 19.98], [6.479, 4.564, 17.802], [4.326, 12.211, 22.151], [4.328, 1.508, 24.322], [6.474, 3.047, 24.315], [6.47, 4.575, 22.148], [4.323, 6.117, 17.803], [4.322, 7.643, 19.987], [6.474, 9.174, 19.98], [6.469, 10.676, 17.803], [4.325, 6.12, 22.15], [4.322, 7.644, 24.311], [6.474, 9.174, 24.315], [6.479, 10.688, 22.148], [8.633, 12.213, 26.494], [8.63, 1.519, 28.678], [2.164, 3.051, 28.672], [2.16, 4.579, 26.494], [8.634, 12.212, 30.84], [8.63, 1.52, 33.001], [2.164, 3.051, 33.007], [2.171, 4.591, 30.839], [8.636, 6.12, 26.493], [8.637, 7.655, 28.665], [2.165, 9.175, 28.671], [2.17, 10.684, 26.493], [8.637, 6.123, 30.838], [8.637, 7.655, 33.01], [2.165, 9.175, 33.006], [2.161, 10.695, 30.838], [4.326, 12.21, 26.496], [4.328, 1.508, 28.669], [6.474, 3.047, 28.671], [6.479, 4.564, 26.493], [4.326, 12.211, 30.841], [4.328, 1.508, 33.013], [6.474, 3.047, 33.006], [6.47, 4.575, 30.838], [4.323, 6.117, 26.494], [4.322, 7.643, 28.677], [6.474, 9.174, 28.67], [6.469, 10.676, 26.493], [4.325, 6.12, 30.84], [4.322, 7.644, 33.001], [6.474, 9.174, 33.006], [6.479, 10.688, 30.838]]}, "superlattice_after_relaxing": {"cell_A": [[8.639, 0.0, 0.0], [0.0, 12.218, 0.0], [0.0, 0.0, 34.098]], "symbols": ["Hg", "S", "Hg", "Te", "Mg", "S", "Hg", "S", "Mg", "S", "Mg", "Te", "Hg", "S", "Mg", "Te", "Mg", "Te", "Mg", "S", "Mg", "Te", "Hg", "S", "Mg", "S", "Mg", "Te", "Mg", "S", "Mg", "S", "Hg", "S", "Hg", "Te", "Mg", "S", "Hg", "S", "Mg", "S", "Mg", "Te", "Hg", "S", "Mg", "Te", "Mg", "Te", "Mg", "S", "Mg", "Te", "Hg", "S", "Mg", "S", "Mg", "Te", "Mg", "S", "Mg", "S", "Al", "Sb", "Al", "Sb", "Ga", "Sb", "Al", "Sb", "Al", "Sb", "Ga", "Sb", "Al", "Sb", "Ga", "Sb", "Ga", "Sb", "Ga", "Sb", "Ga", "Sb", "Ga", "Sb", "Al", "Sb", "Ga", "Sb", "Ga", "Sb", "Ga", "Sb", "Al", "Sb", "Al", "Sb", "Ga", "Sb", "Al", "Sb", "Al", "Sb", "Ga", "Sb", "Al", "Sb", "Ga", "Sb", "Ga", "Sb", "Ga", "Sb", "Ga", "Sb", "Ga", "Sb", "Al", "Sb", "Ga", "Sb", "Ga", "Sb", "Ga", "Sb"], "positions_A": [[8.603, 0.185, 1.027], [8.495, 1.461, 3.407], [2.068, 2.736, 3.299], [2.154, 4.596, 1.107], [8.443, -0.133, 5.307], [8.551, 1.38, 7.291], [1.99, 2.912, 7.241], [2.221, 4.573, 5.228], [8.426, 6.079, 1.137], [8.577, 7.439, 3.162], [2.168, 8.56, 3.119], [2.12, 10.486, 1.094], [0.045, 5.891, 5.294], [8.576, 7.458, 7.367], [2.169, 8.578, 7.287], [2.078, 10.387, 5.197], [4.31, 12.12, 0.978], [4.501, 1.413, 3.244], [6.698, 3.12, 3.188], [6.513, 4.505, 1.072], [4.512, 11.693, 5.217], [4.315, 1.329, 7.274], [6.517, 3.026, 7.323], [6.463, 4.556, 5.184], [4.559, 6.044, 1.239], [4.403, 7.387, 3.305], [6.503, 8.791, 3.336], [6.489, 10.476, 1.11], [4.351, 5.883, 5.302], [4.392, 7.361, 7.311], [6.482, 8.777, 7.148], [6.566, 10.361, 5.25], [8.607, -0.079, 9.475], [8.508, 1.447, 11.649], [2.066, 2.834, 11.659], [2.123, 4.617, 9.46], [8.441, -0.14, 13.582], [8.591, 1.321, 15.612], [2.032, 3.03, 15.855], [2.225, 4.574, 13.64], [8.431, 6.119, 9.427], [8.57, 7.445, 11.502], [2.155, 8.541, 11.533], [2.146, 10.336, 9.424], [0.034, 5.821, 13.568], [8.614, 7.537, 15.725], [2.175, 8.783, 15.775], [2.074, 10.399, 13.559], [4.292, 12.006, 9.516], [4.486, 1.443, 11.66], [6.702, 3.149, 11.487], [6.527, 4.582, 9.463], [4.51, 11.684, 13.605], [4.312, 1.333, 15.636], [6.521, 3.096, 15.79], [6.456, 4.544, 13.496], [4.54, 6.055, 9.448], [4.386, 7.37, 11.579], [6.488, 8.76, 11.718], [6.443, 10.335, 9.441], [4.347, 5.87, 13.569], [4.367, 7.466, 15.612], [6.495, 8.925, 15.614], [6.566, 10.357, 13.598], [8.624, 12.359, 17.598], [8.638, 1.69, 19.818], [2.15, 3.252, 19.966], [2.14, 4.86, 17.843], [8.633, 12.423, 22.043], [8.623, 1.724, 24.233], [2.157, 3.253, 24.3], [2.172, 4.778, 22.13], [8.622, 6.384, 17.707], [8.637, 7.852, 19.934], [2.14, 9.403, 19.997], [2.125, 10.76, 17.762], [8.633, 6.294, 22.088], [8.627, 7.842, 24.254], [2.158, 9.361, 24.298], [2.161, 10.905, 22.154], [4.318, 12.201, 17.907], [4.318, 1.704, 19.922], [6.488, 3.219, 19.99], [6.506, 4.82, 17.866], [4.322, 12.43, 22.112], [4.32, 1.713, 24.289], [6.464, 3.25, 24.322], [6.464, 4.759, 22.141], [4.345, 6.331, 17.641], [4.311, 7.86, 19.869], [6.488, 9.384, 19.961], [6.499, 10.756, 17.728], [4.324, 6.315, 22.041], [4.318, 7.827, 24.231], [6.467, 9.369, 24.274], [6.474, 10.898, 22.118], [8.628, 12.412, 26.423], [8.632, 1.702, 28.628], [2.16, 3.242, 28.63], [2.151, 4.787, 26.466], [8.627, 12.412, 30.813], [8.631, 1.792, 32.944], [2.204, 3.245, 32.927], [2.17, 4.796, 30.779], [8.63, 6.33, 26.444], [8.636, 7.867, 28.612], [2.163, 9.395, 28.657], [2.162, 10.878, 26.466], [8.634, 6.314, 30.763], [8.624, 7.717, 32.978], [2.16, 9.198, 32.873], [2.174, 10.904, 30.843], [4.323, 12.393, 26.435], [4.317, 1.696, 28.596], [6.468, 3.221, 28.674], [6.479, 4.766, 26.501], [4.331, 12.465, 30.796], [4.333, 1.702, 32.995], [6.447, 3.276, 33.026], [6.464, 4.785, 30.83], [4.321, 6.32, 26.441], [4.315, 7.851, 28.63], [6.469, 9.382, 28.641], [6.469, 10.868, 26.452], [4.322, 6.329, 30.795], [4.336, 7.7, 33.035], [6.479, 9.214, 32.843], [6.464, 10.902, 30.814]]}, "run_times": ["r²SCAN+rVV10 relaxation of a strained layer in VASP, 2 runs (32 atoms): 977 to 3,556 s each on 16 vCPUs (AMD EPYC).", "r²SCAN and HSE06 levels of a strained layer in VASP, 2 runs (32 atoms): 1,336 to 1,666 s each on 16 vCPUs (AMD EPYC, Intel Xeon).", "r²SCAN levels of a strained layer, without and with spin–orbit coupling, in VASP, 2 runs (32 atoms): 556 to 1,231 s each on 16 vCPUs (AMD EPYC, Intel Xeon).", "r²SCAN relaxation of the superlattice in VASP (128 atoms): 3,424 s on 60 vCPUs (Intel Xeon)."]}